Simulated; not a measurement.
{"material": "amorphous SiO₂/largely crystalline HfO₂ with an oxide layer of 50% Li and 50% Ta", "family": "dipole layers between amorphous silica and largely crystalline hafnia", "design": {"dopant": "Li", "codopant": "Ta", "share": 50}, "added_cations_1e14_per_cm2": {"Li": 3.63, "Ta": 3.63}, "method": "Learned potentials made this structure. NEP89 quenched the two films, and PET-MAD relaxed them, and then, with every mass set to 25 u, melted the middle of the stack at 5000 K, held it at 3200 K for 4.5 ps, cooled it to 1400 K in 9 ps and then to 100 K, and relaxed it. r²SCAN at 500 eV (PAW, Γ point, dipole correction) then relaxed it for up to 12 steps, towards 0.12 eV/Å. Atoms tagged 0 stayed where the potentials put them, and those tagged 2 moved as one body. The undoped stacks' and crystalline oxides' values were calculated beforehand in the DFT code, with the same PAW files. A threshold shift is the vacuum step of a blank, which is the same stack with a layer of HfO₂, less this stack's.", "check_against_measurements": "This method missed its check: for six elements, differences between mean shifts were 0.32 V off, where 0.25 was allowed and predicting no change gives 0.44. That supports a large change's direction, and not its size. The other quantities are unchecked. No measured shift was compared for Li.", "limits": "There is no silicon channel, gate metal or fixed charge, and the layer was put at the interface by hand. The potentials have no explicit long-range electrostatics. PET-MAD's energies favour large dipoles more than r²SCAN's do, so it probably exaggerates differences between layers. The slab's free faces can set its gap. The melt's height is fixed by an assumed volume for each oxide, which the added thickness mostly repeats.", "note": "This is one small glass. Its step scatters from glass to glass by 0.6 to 1.2 V, depending on the layer, so only the mean of many is a prediction. A state's shares are as the DFT code divides it among the atoms, and another division would give other shares.", "zero_of_the_shifts": "The blank only adds HfO₂ to HfO₂, which should shift nothing, yet its vacuum step lies 0.26 ± 0.05 V from that of the stack with no layer, for an unknown cause. So the zero of these shifts is unsure by about that much, and those from the blank were mostly more negative than the measured ones.", "threshold_shift_of_all_cells_V": {"mean": -0.584, "standard_error": 0.069, "cells": 128, "mean_from_the_stack_with_no_layer": -0.319}, "r2SCAN": {"vacuum_step_hafnia_less_silica_eV": -1.324, "slab_gap_eV": 3.652, "highest_filled_state_shares": {"O": 0.93, "Si": 0.04, "Hf": 0.0, "Ta": 0.0, "Li": 0.02}, "lowest_empty_state_shares": {"O": 0.39, "Si": 0.0, "Hf": 0.61, "Ta": 0.0, "Li": 0.0}, "threshold_shift_V": -0.505, "largest_force_left_eV_per_angstrom": 0.117, "dopants": {"Li": {"effective_coordination_number": 2.69, "oxygen_bond_angstrom": 1.951, "share_of_its_oxygens_on_Si": 0.5, "share_of_its_oxygens_on_Hf": 0.5}, "Ta": {"effective_coordination_number": 4.7, "oxygen_bond_angstrom": 1.913, "share_of_its_oxygens_on_Si": 0.35, "share_of_its_oxygens_on_Hf": 0.47}}, "Si_O_Si_bridges": 44, "oxygens_on_one_Si": 8, "O_O_bonds": 0}, "structure_from_the_learned_potentials": {"cell_angstrom": [10.5, 10.5, 29.0], "elements": "O O Si O O Si O O O O Si Si O Si O O Si Si Si O Si O O O Si Si O O O O Si Si O O O O Si O O O O O Si O Si Si O Si O O O O Si O O O O O O O O Si O Si Si Si O O Si O O O O O Hf O O O O O O Hf Hf Hf Hf O Hf Hf O O O O O O O Hf O Hf O O O O O O Hf O Hf Hf O O Hf O Hf O O O O O Hf Hf Hf O O Hf O O O Hf O O O Hf Hf O O Hf O O O O Hf Hf O O O O Ta Ta O O O O O O Li O Li Ta O Ta Li O O Li", "tags": "10011100110111100111001010010100011010000001010000110001011001111111010121122121211112211111222221211221122211222122111111112222111221221211222211111111111111111111", "positions_angstrom": [[9.556, 6.429, 11.208], [4.109, 6.675, 7.534], [1.584, 4.051, 8.057], [8.338, 6.437, 13.449], [6.968, 5.844, 11.258], [1.658, 4.202, 11.255], [2.352, 7.379, 5.781], [8.678, 5.124, 7.674], [3.475, 1.968, 10.144], [8.856, 3.648, 9.763], [1.629, 8.667, 6.501], [8.341, 5.68, 12.041], [0.425, 7.828, 13.113], [1.374, 9.088, 9.596], [6.22, 10.274, 14.853], [1.655, 8.47, 8.128], [7.398, 9.168, 8.59], [2.028, 0.033, 15.36], [10.388, 9.279, 13.535], [4.844, 1.652, 12.317], [3.836, 0.393, 6.359], [2.869, 3.189, 7.589], [3.732, 5.941, 16.231], [0.127, 3.354, 7.893], [0.498, 6.93, 11.744], [7.943, 5.652, 6.31], [7.91, 9.407, 5.49], [0.106, 10.097, 9.813], [6.96, 10.434, 7.67], [1.248, 7.87, 10.648], [5.672, 6.67, 7.954], [6.789, 10.482, 6.049], [5.194, 10.15, 5.809], [2.731, 9.903, 9.982], [3.556, 0.134, 14.84], [5.534, 3.272, 6.715], [9.279, 10.418, 10.712], [0.074, 8.82, 6.013], [6.182, 8.06, 8.65], [6.534, 6.389, 6.622], [7.602, 4.289, 5.438], [2.514, 9.981, 6.107], [3.943, 3.288, 6.36], [5.221, 0.056, 10.218], [9.007, 8.393, 6.216], [5.392, 0.194, 11.826], [3.984, 0.674, 7.964], [2.973, 6.073, 6.528], [8.116, 2.613, 7.341], [3.692, 1.853, 5.605], [0.441, 3.135, 11.523], [1.788, 4.364, 9.657], [9.042, 3.619, 8.189], [3.614, 4.779, 5.706], [7.008, 1.477, 5.405], [2.93, 3.571, 12.044], [8.846, 6.849, 5.663], [1.378, 5.611, 12.001], [8.655, 4.057, 12.243], [8.65, 8.45, 7.814], [5.913, 5.393, 8.922], [3.82, 0.526, 9.529], [9.015, 1.483, 11.022], [9.355, 3.063, 11.17], [4.179, 2.806, 11.359], [5.56, 5.429, 10.538], [9.274, 7.658, 17.872], [5.308, 3.832, 10.902], [7.038, 2.917, 6.175], [8.024, 9.691, 9.992], [1.665, 5.462, 7.279], [6.951, 0.054, 12.225], [0.354, 5.877, 23.589], [6.317, 6.363, 16.666], [2.314, 4.164, 19.324], [7.994, 7.618, 21.58], [5.274, 0.623, 21.775], [3.726, 4.005, 17.94], [8.039, 2.366, 23.534], [4.668, 8.724, 16.328], [0.349, 2.377, 23.594], [5.092, 9.172, 18.254], [2.205, 7.656, 19.639], [0.192, 2.327, 17.324], [4.841, 5.878, 17.973], [0.347, 9.38, 23.595], [6.746, 4.118, 23.162], [7.964, 7.802, 19.324], [5.968, 7.417, 18.971], [3.372, 7.643, 18.028], [9.127, 9.354, 20.01], [6.013, 7.583, 14.206], [7.994, 4.116, 21.576], [8.038, 9.363, 23.54], [5.273, 4.123, 21.772], [1.496, 7.628, 23.166], [0.024, 0.625, 21.778], [2.717, 0.595, 19.478], [2.744, 7.634, 21.579], [9.551, 0.736, 17.815], [6.789, 2.033, 19.364], [7.994, 0.615, 21.582], [5.273, 7.626, 21.774], [9.254, 2.396, 20.011], [5.183, 2.547, 18.259], [0.022, 7.628, 21.779], [4.158, 2.374, 22.061], [6.745, 7.618, 23.165], [4.605, 9.466, 12.513], [4.385, 6.396, 10.888], [1.494, 0.628, 23.169], [8.043, 5.862, 23.535], [9.409, 2.372, 22.063], [6.271, 2.415, 16.55], [5.597, 2.371, 23.589], [2.79, 9.379, 23.539], [1.075, 6.088, 19.333], [3.906, 2.381, 19.983], [7.877, 3.875, 19.492], [10.017, 5.773, 17.611], [7.972, 3.334, 15.788], [1.538, 2.119, 18.993], [8.046, 1.771, 14.328], [8.318, 0.632, 19.37], [2.745, 4.126, 21.576], [2.795, 5.878, 23.53], [2.792, 2.381, 23.538], [9.411, 5.872, 22.063], [8.722, 5.466, 15.988], [1.746, 9.278, 16.341], [8.745, 5.789, 19.613], [9.407, 9.375, 22.066], [6.743, 0.618, 23.166], [6.118, 4.429, 18.707], [5.601, 5.872, 23.586], [4.162, 5.875, 22.057], [8.804, 3.648, 17.723], [0.023, 4.123, 21.778], [0.87, 4.197, 17.824], [1.462, 9.481, 19.235], [1.499, 4.125, 23.164], [4.157, 9.375, 22.064], [5.596, 9.371, 23.592], [2.744, 0.632, 21.582], [1.031, 10.335, 14.0], [9.528, 9.883, 12.252], [2.599, 7.396, 16.165], [7.166, 6.171, 15.011], [3.693, 5.839, 19.87], [4.242, 0.632, 18.03], [9.924, 2.9, 15.557], [9.154, 9.376, 14.61], [1.537, 1.424, 16.03], [0.946, 6.628, 16.432], [3.878, 8.017, 11.277], [6.714, 4.453, 14.603], [0.022, 9.377, 17.791], [4.677, 8.882, 14.429], [6.983, 9.724, 18.607], [7.762, 0.054, 13.931], [0.629, 2.214, 14.388], [3.075, 7.875, 14.342], [3.99, 9.35, 19.967], [5.077, 1.254, 15.434]]}, "structure_after_r2SCAN": {"cell_angstrom": [10.5, 10.5, 29.0], "elements": "O O Si O O Si O O O O Si Si O Si O O Si Si Si O Si O O O Si Si O O O O Si Si O O O O Si O O O O O Si O Si Si O Si O O O O Si O O O O O O O O Si O Si Si Si O O Si O O O O O Hf O O O O O O Hf Hf Hf Hf O Hf Hf O O O O O O O Hf O Hf O O O O O O Hf O Hf Hf O O Hf O Hf O O O O O Hf Hf Hf O O Hf O O O Hf O O O Hf Hf O O Hf O O O O Hf Hf O O O O Ta Ta O O O O O O Li O Li Ta O Ta Li O O Li", "tags": "10011100110111100111001010010100011010000001010000110001011001111111010121122121211112211111222221211221122211222122111111112222111221221211222211111111111111111111", "positions_angstrom": [[9.476, 6.329, 11.308], [4.109, 6.675, 7.534], [1.584, 4.051, 8.057], [8.2, 6.167, 13.589], [6.936, 5.697, 11.297], [1.673, 4.13, 11.234], [2.352, 7.379, 5.781], [8.678, 5.124, 7.674], [3.462, 1.898, 10.127], [8.828, 3.563, 9.758], [1.629, 8.667, 6.501], [8.282, 5.524, 12.123], [0.369, 7.692, 13.127], [1.313, 9.023, 9.609], [6.029, 9.864, 14.922], [1.655, 8.47, 8.128], [7.398, 9.168, 8.59], [1.849, -0.394, 15.554], [10.252, 9.094, 13.584], [4.73, 1.47, 12.34], [3.836, 0.393, 6.359], [2.869, 3.189, 7.589], [3.508, 5.407, 16.279], [0.127, 3.354, 7.893], [0.447, 6.822, 11.749], [7.943, 5.652, 6.31], [7.91, 9.407, 5.49], [0.034, 10.007, 9.846], [6.96, 10.434, 7.67], [1.172, 7.778, 10.637], [5.672, 6.67, 7.954], [6.789, 10.482, 6.049], [5.194, 10.15, 5.809], [2.628, 9.887, 9.984], [3.371, -0.277, 15.023], [5.534, 3.272, 6.715], [9.231, 10.335, 10.766], [0.074, 8.82, 6.013], [6.182, 8.06, 8.65], [6.534, 6.389, 6.622], [7.602, 4.289, 5.438], [2.514, 9.981, 6.107], [3.943, 3.288, 6.36], [5.094, -0.131, 10.278], [9.007, 8.393, 6.216], [5.214, -0.034, 11.896], [3.984, 0.674, 7.964], [2.973, 6.073, 6.528], [8.116, 2.613, 7.341], [3.692, 1.853, 5.605], [0.446, 3.067, 11.42], [1.817, 4.361, 9.645], [9.042, 3.619, 8.189], [3.614, 4.779, 5.706], [7.008, 1.477, 5.405], [2.936, 3.492, 12.025], [8.846, 6.849, 5.663], [1.359, 5.526, 11.992], [8.654, 3.916, 12.266], [8.65, 8.45, 7.814], [5.913, 5.393, 8.922], [3.77, 0.446, 9.525], [8.997, 1.395, 11.088], [9.353, 2.974, 11.157], [4.171, 2.684, 11.365], [5.548, 5.293, 10.537], [8.987, 7.079, 18.005], [5.327, 3.679, 10.88], [7.038, 2.917, 6.175], [7.97, 9.658, 10.018], [1.665, 5.462, 7.279], [6.776, -0.236, 12.276], [0.015, 5.283, 23.72], [6.094, 5.801, 16.75], [2.072, 3.576, 19.455], [7.655, 7.024, 21.712], [4.935, 0.029, 21.907], [3.455, 3.441, 18.037], [7.7, 1.772, 23.666], [4.434, 8.23, 16.413], [0.01, 1.783, 23.725], [4.81, 8.611, 18.368], [1.973, 7.082, 19.735], [-0.124, 1.765, 17.555], [4.594, 5.308, 18.047], [0.008, 8.786, 23.727], [6.407, 3.523, 23.293], [7.672, 7.202, 19.455], [5.679, 6.838, 19.07], [3.136, 7.077, 18.097], [8.813, 8.76, 20.144], [5.803, 7.152, 14.333], [7.655, 3.521, 21.708], [7.7, 8.769, 23.672], [4.934, 3.528, 21.903], [1.157, 7.034, 23.298], [-0.315, 0.031, 21.909], [2.428, 0.018, 19.604], [2.405, 7.04, 21.711], [9.251, 0.138, 17.976], [6.499, 1.47, 19.465], [7.655, 0.02, 21.713], [4.934, 7.032, 21.905], [8.946, 1.814, 20.129], [4.905, 1.983, 18.367], [-0.317, 7.033, 21.911], [3.819, 1.779, 22.192], [6.406, 7.024, 23.296], [4.426, 9.238, 12.617], [4.338, 6.205, 10.916], [1.155, 0.033, 23.301], [7.704, 5.268, 23.666], [9.07, 1.778, 22.195], [6.015, 1.976, 16.656], [5.258, 1.777, 23.72], [2.451, 8.785, 23.671], [0.793, 5.557, 19.445], [3.607, 1.831, 20.102], [7.59, 3.317, 19.621], [9.825, 5.239, 17.742], [7.733, 2.892, 15.906], [1.228, 1.547, 19.204], [7.748, 1.432, 14.378], [8.003, 0.037, 19.51], [2.406, 3.532, 21.707], [2.456, 5.284, 23.662], [2.453, 1.787, 23.669], [9.072, 5.278, 22.194], [8.529, 4.958, 16.078], [1.538, 8.761, 16.391], [8.47, 5.224, 19.803], [9.068, 8.78, 22.198], [6.404, 0.024, 23.298], [5.834, 3.872, 18.843], [5.262, 5.277, 23.717], [3.823, 5.28, 22.189], [8.549, 3.156, 17.864], [-0.316, 3.528, 21.909], [0.626, 3.628, 17.977], [1.2, 8.898, 19.325], [1.16, 3.531, 23.296], [3.818, 8.781, 22.196], [5.257, 8.777, 23.724], [2.406, 0.038, 21.714], [0.862, 10.132, 14.161], [9.441, 9.748, 12.295], [2.409, 6.881, 16.209], [6.992, 5.722, 15.098], [3.405, 5.267, 19.98], [3.968, 0.065, 18.186], [9.649, 2.295, 15.754], [8.998, 9.073, 14.627], [1.336, 0.924, 16.342], [0.757, 6.109, 16.565], [3.767, 7.778, 11.37], [6.551, 4.03, 14.616], [-0.289, 8.803, 17.929], [4.49, 8.48, 14.514], [6.688, 9.146, 18.725], [7.552, -0.293, 13.984], [0.457, 1.667, 14.688], [2.918, 7.428, 14.396], [3.692, 8.753, 20.092], [4.902, 0.902, 15.417]]}, "run_times": ["melt and quench of 2 cells with the learned potential PET-MAD, 64 runs (164 atoms): 1,994 to 6,087 s each on 4 vCPUs (AMD EPYC, Intel Xeon).", "r²SCAN relaxation, 128 runs (164 atoms): 133 to 857 s each on 16 vCPUs (AMD EPYC, Intel Xeon).", "HSE06 single point, 4 runs (164 atoms): 592 to 781 s each on 16 vCPUs (AMD EPYC, Intel Xeon)."]}